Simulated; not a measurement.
{"formula": "CuScSb2S5", "space_group": "Cmc2_1", "property": "point defect", "of": {"defect": "Sb on Sc's site"}, "method": {"name": "HSE06 supercell at one k-point, with the atoms held where r²SCAN+rVV10 left them after a search in PBEsol, and corrected for its size", "program": "VASP 6.6.1, with our DFT code for the band gap and the permittivities, and pydefect 0.10.1 for the correction"}, "notes": ["Charges from +2 to 0 were calculated, in a supercell of 54 atoms whose images lie 10.6 Å apart. There, at one mean-value k-point, away from Γ, VASP relaxed eleven defect structures with PBEsol, and then, with r²SCAN+rVV10, the best at each charge that the defect held. A relaxation stops, often at its first step in the second functional, once it is predicted to gain under 4 meV more in the first or 8 meV in the second, and that gain is counted. One that runs out of steps may have up to 50 meV left. The size correction (after Kumagai and Oba) uses a static permittivity of 13 to 40 by axis.", "Only the nearest neighbours are listed, so longer bonds may be left out.", "The remaining notes are on the crystal's structure and ground state.", "r²SCAN+rVV10 puts Cu's and Ag's filled d levels too high, so such a compound's gap is typically 0.6 to 1.1 eV too narrow, and can close."], "caution": "Some of these results are doubtful; see the notes after them.", "structure": {"cell": {"a": 3.777, "b": 17.925, "c": 11.718}, "sites": [["Cu", "4a", 0, 0.0737, 0], ["Sc", "4a", 0, 0.2997, 0.4495], ["Sb", "4a", 0, 0.3491, 0.7845], ["Sb", "4a", 0, 0.4123, 0.1866], ["S", "4a", 0, 0.0058, 0.163], ["S", "4a", 0, 0.1524, 0.4346], ["S", "4a", 0, 0.189, 0.0922], ["S", "4a", 0, 0.2115, 0.795], ["S", "4a", 0, 0.4412, 0.395]], "relaxed_in": "r²SCAN+rVV10", "starting_structure": "a calculated one from the Alexandria database"}, "values": {"host_band_gap_eV": 1.58, "stable_charges": [2, 0], "further_charges_may_be_stable": true, "transition_levels": [{"charges": "+2/0", "above_valence_band_eV": 0.25, "below_conduction_band_eV": 1.32}]}, "ground_state": {"method": "r²SCAN+rVV10", "program": "our DFT code", "energy_above_hull_meV_per_atom": 16, "magnetic_order": "none"}, "notes_on_the_results": {"notes": ["VASP then ran HSE06 on three of the defect's structures and on the perfect cell, with the atoms held. Those are the states that were stable in r²SCAN or might become so, and the hybrid hasn't tested any other charge. The valence-band top is the perfect cell's highest level, moved by r²SCAN's step from its k-point to the true top, and the gap of 1.6 eV is HSE06's by our DFT code. These values leave out spin–orbit coupling, which narrows the ground state's gap by 0.02 eV.", "As the Fermi level rises through the gap, the defect's charge goes from +2 to 0. (+2/0) lies 0.25 eV above the valence-band top and 1.32 eV below the conduction-band bottom. It takes more than one electron at once, but there the charge +1 lies 0.10 eV higher, so near that a negative U isn't shown. No negative state was found to be stable in the gap.", "Counting from the valence-band top, the study from r²SCAN+rVV10's energies, in the same gap, has (+2/0) at 0.31 eV.", "At a charge of +2, it has 6 S at 2.52 to 2.58 Å, where Sc had 6 S at 2.53 to 2.65 Å and 2 Cu at 3.01 Å (of which 2 Cu are now 3.30 Å away). At a charge of 0, it has 6 S at 2.67 to 2.78 Å and 2 Cu at 3.12 to 3.15 Å, where Sc had 6 S at 2.53 to 2.65 Å and 2 Cu at 3.01 Å.", "No run was made at a negative charge, since the search stops where PBEsol shows no level of the defect's own for more electrons, so such a state isn't ruled out. That near the valence-band top, and at so high a charge, (+2/0) may not lie in the gap at all, given the error of the correction for the cell's size."], "on_the_method": {"known_error": "This sort of defect wasn't checked systematically, but donors' levels deeper than 0.1 eV were 0.3 eV from measured ones on average, and anion vacancies' 0.5 eV."}}, "run_times": {"this_property": ["Our DFT code, r²SCAN single point, 2 runs (18 atoms): 16 s (24 k-points) and 47 s (120 k-points) on 4 vCPUs (AMD EPYC).", "Our DFT code, r²SCAN single point with band energies, 2 runs (18 atoms, 81 k-points): 16 s (bands at 16 k-points) and 26 s (bands at 86 k-points) on 16 vCPUs (AMD EPYC).", "Our DFT code, HSE06 single point with band energies (18 atoms, 60 k-points, bands at 2 k-points): 2.4 min on 32 vCPUs (Intel Xeon).", "Our DFT code, r²SCAN single point with band energies (18 atoms, 81 k-points, bands at 4 k-points): 25 s on 4 vCPUs (Intel Xeon).", "Our DFT code, r²SCAN DFPT Γ-point phonons, permittivity and Born charges with their ground state (18 atoms, 81 k-points, further k-points of its own for the field's response): 2.3 min on 16 vCPUs (Intel Xeon).", "pydefect, finite-size charge corrections, 10 runs: 2 to 3 s each on 4 vCPUs (AMD EPYC), summing to 25 s.", "Its runs, timed or not, include those on the perfect crystal, and the semilocal search for the defect's structures."]}}